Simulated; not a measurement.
{"formula": "ScV2Al20", "space_group": "Fd-3m", "property": "surface energy and work function", "of": {"face": "(1 1 1)", "terminations": ["3 Al, with VAl3 at 0.47 Å beneath it as cut", "Sc, with 3 Al at 0.67 Å beneath it as cut"]}, "method": {"name": "r²SCAN on a slab", "program": "dft", "known_error": "In our r²SCAN tests, work functions were 0.2 eV too low on average and up to 0.7 (37 faces of 16 crystals), and five elements' mean surface energies within 21% of measurement; compounds' are untested."}, "notes": ["The surface stress is rough: in our test on one face of a metal, it went from 0.8 to 1.9 N/m with the mesh and the thickness.", "The cut breaks 33.8 Al–Al (2.66 to 3.05 Å), 13.5 Sc–Al (3.10 to 3.15 Å) and 3.4 V–Al (2.54 Å) bonds per nm², for the two new faces together.", "The slab's two sides differ, so its energy and stress are their means, and any pair of numbers is in the order of the terminations.", "The slab is bare and stoichiometric. A learned potential (PET-OMat) chose its cut and starting positions, from which r²SCAN relaxed it, with its middle held. A reconstruction may have been missed, and no other thickness was tried."], "values": {"mean_surface_energy_J_per_m2": 1.06, "work_function_eV": [4.35, 3.91], "mean_tensile_surface_stress_averaged_over_directions_N_per_m": 2.4, "outer_atoms_move_out_from_slab_middle_A": [{"Al": 0.09}, {"Sc": -0.6}]}, "structure": {"origin_choice": 2, "cell": {"a": 14.323}, "sites": [["Sc", "8a", 0.125, 0.125, 0.125], ["V", "16d", 0.5, 0.5, 0.5], ["Al", "16c", 0, 0, 0], ["Al", "48f", 0.4862, 0.125, 0.125], ["Al", "96g", 0.0594, 0.0594, 0.3244]], "relaxed_in": "r²SCAN", "starting_structure": "a measured one from the Crystallography Open Database", "slab": {"atoms": 92, "thickness_A": 16.5, "surface_cell": {"a": 10.13, "b": 10.13, "gamma": 120.0}}}, "ground_state": {"method": "r²SCAN", "program": "dft", "energy_above_hull_meV_per_atom": 17, "magnetic_order": "none"}, "notes_on_the_results": {"notes": ["Another cut of this face gives 1.03 J/m², as the mean of its two sides."]}, "run_times": {"this_property": ["The learned potential PET-OMat, first guess at the structure, which DFT may not use (46 atoms): 12 s on 4 vCPUs (AMD EPYC).", "The learned potential PET-OMat, screening and relaxations of candidate slabs, 5 runs: from 9 s (at most 112 atoms) to 4.4 min (at most 200 atoms, 5 faces) on 16 vCPUs, summing to 9.4 min.", "r²SCAN relaxation in a fixed cell, 5 runs (cell with vacuum): from 52 s (92 atoms, 16 k-points, 5 steps) to 3.3 min (138 atoms, 12 k-points, 5 steps) on 16 vCPUs (AMD EPYC), summing to 8.2 min.", "r²SCAN single point, 8 runs: from 53 s (46 atoms, 288 k-points) to 4.5 min (138 atoms, 24 k-points, cell with vacuum) on 16 vCPUs (AMD EPYC), summing to 13 min.", "Together these used 8.2 vCPU-hours.", "These runs were for 5 cuts of its faces together."]}}